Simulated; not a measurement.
{"what": "The least recoil energy that knocks F off a surface, as in sputtering and in the ion step of plasma atomic layer etching", "surface": "hydroxylated monoclinic HfO₂(-111), with 2.3 terminal OH and 2.3 bridging OH per nm², then modified (OH replaced by F: 4 in the cell, or 3.1 per nm²)", "kick": "It's given to the F atom, along the outward normal.", "series": "Other records change the material, its ending, the modifier, its coverage, the kicked atoms or the angle.", "method": "Born–Oppenheimer molecular dynamics in plane-wave PAW DFT, with r²SCAN in VASP, a cutoff of 400 eV and no dipole correction. It has Γ alone, Gaussian smearing of 0.08 eV, whose free energy it follows, and the PAW files F, H, Hf_pv and O.", "search": "The kicked atoms are given one common velocity, and the rest start still, at 0 K. Velocity Verlet moves them on VASP's forces, with no thermostat and a time step that keeps each move under about 0.1 Å. As bonds stretch, the electrons are solved again from spin-polarised starts, and a lower state is taken. A trial near the threshold then goes back to about where that state became the lower. The energy that it still gains is added to the outward motion of the kicked atoms and their ligands. A trial ends once the leading atom has turned back, or has come clear, with whatever it carries, by 2.5 Å more than the covalent radii's sum and at least 4 Å, or by 0.8 Å less once it's over the whole slab and pulled by under 0.2 eV/Å. One that does neither in 1.6 ps or 700 steps, or that nears the slab's next image, counts as not leaving. One that is clear counts as leaving if it has energy to spare. That is its kinetic energy along the normal, less the binding that remains and the numerical drift of the total energy, of which a hot molecule, or one with atoms that weren't kicked, is charged only its rise's share. The binding comes from the slab and the fragment calculated apart, each neutral and as it stands. Kicks are tried until one that takes it off and one that doesn't lie within 6%. That assumes that a stronger kick never does less, which can fail where the atom runs into others or can take them with it. Where that seemed likely, a weaker kick was tried too.", "limits": "This is one site and one direction, and counts only the first flight. What leaves is taken to be neutral, and the electrons stay in their lowest state that was found. Their total spin is free to change, which a real flight may be too quick for, and would then cost more. There are no vibrations, which would spread the threshold, and no spin–orbit coupling, which would lower it for a heavy open-shell atom. It isn't the ion energy at which sputtering begins, since an ion passes on only part of its energy, and that has to be turned outwards.", "check_against_measurements": "Three thresholds in r²SCAN were checked against electron-beam damage. A threshold's largest part is the energy to free an atom, which was checked by 24 elements' cohesive energies, without zero-point or spin–orbit terms. In r²SCAN those are a mean of 0.36 eV (6%) off, and the differences between elements 0.51 eV (25%), of which 94% have the right sign. The three thresholds meet the marks that were set beforehand, and those differences miss theirs, of 20%. Neither check has a surface of this sort, so it's unchecked.", "slab": "Hf₃₆F₄H₈O₇₄, over 131 Å². The slab was cut from the bulk crystal, with 3 trilayers, of which the lowest is held. Water was split on it, at places that were sought with the learned potential PET-MAD and ranked in r²SCAN+rVV10. Its back has the same ending, which is held too. Of the surface before its modification: A terminal OH can lean over to bridge two Hf at almost no change of energy, so an adsorbate can move it. On the like face of ZrO₂ every OH is bridging. The modified layer is the lowest, in r²SCAN+rVV10 in our DFT code, of those that learned potentials proposed after 5,264 trial structures. A plasma leaves a layer that is less ordered, and often thicker. Its lattice is r²SCAN+rVV10's, from our DFT code. Its free atoms were relaxed in r²SCAN in VASP, to a largest force of 0.03 eV/Å.", "threshold_in_r²SCAN": {"eV": 7.79, "between_eV": [7.542, 7.957], "found": "where the spare energy vanishes, by interpolation", "the_F_leaves_just_above_it_as": "F", "ratio_to_the_frozen_removal_energy": 1.11}, "doubts": ["Some of these results are doubtful; see the notes after them."], "the_kicked_atoms": {"about": "In r²SCAN, before the kick. Bonds are judged by distance, up to 1.25 times the covalent radii's sum, but none is counted between a compound's cations, and only one for an H on a non-metal. Bader's charges scatter by about 0.1 e between like atoms.", "kicked_mass_Da": 19.0, "depth_of_the_F_under_the_highest_atom_Å": 0.81, "bonds_to_the_rest_Å": {"F–Hf": [2.07, 2.54]}, "Bader_charges_e": {"the_kicked_F": -0.78, "mean_of_the_atoms_that_hold_it": {"Hf": 2.67}}, "the_slab's_gap_on_these_k_points_eV": 4.91}, "frozen_removal_energy": {"about": "The energy to take the kicked atoms far away with every atom frozen, theirs and the slab's, as single points on the r²SCAN structure. The slab and the free atoms are each neutral, and each the lowest that a few starting spins led to. The other methods start from r²SCAN's electronic states, and only rVV10 has long-range dispersion. Nothing relaxes, so it's more than a desorption energy.", "eV": {"r²SCAN": 7.03, "r²SCAN+rVV10": 7.1, "PBEsol": 7.23, "RPBE": 6.56, "HSE06": 6.8}, "the_methods": "agree that it costs energy", "spread_eV": 0.67, "spread_%_of_r²SCAN's": 9.6, "moments_in_r²SCAN_μB": {"free F": 1, "the slab that is left": 1.0}}, "trials_in_r²SCAN": [{"kick_eV": 7.542, "outcome": "F comes clear, but would fall back", "after_fs": 48, "steps_calculated": 36, "highest_rise_Å": 3.09, "kinetic_energy_along_the_normal_eV": 2.37, "binding_that_remains_eV": 2.51, "spare_eV": -0.25, "drift_of_the_total_energy_%_of_the_kick": 1.4}, {"kick_eV": 7.957, "outcome": "F leaves", "after_fs": 45, "steps_calculated": 35, "highest_rise_Å": 3.08, "kinetic_energy_along_the_normal_eV": 2.78, "binding_that_remains_eV": 2.52, "spare_eV": 0.16, "drift_of_the_total_energy_%_of_the_kick": 1.2}, {"kick_eV": 8.395, "outcome": "F leaves", "after_fs": 44, "steps_calculated": 35, "highest_rise_Å": 3.12, "kinetic_energy_along_the_normal_eV": 3.18, "binding_that_remains_eV": 2.5, "spare_eV": 0.58, "drift_of_the_total_energy_%_of_the_kick": 1.2}, {"kick_eV": 10.14, "outcome": "F leaves", "after_fs": 38, "steps_calculated": 35, "highest_rise_Å": 3.13, "kinetic_energy_along_the_normal_eV": 4.87, "binding_that_remains_eV": 2.46, "spare_eV": 2.31, "drift_of_the_total_energy_%_of_the_kick": 1.0}], "the_slowest_flight_that_left": {"about": "In r²SCAN, after the kick of 7.957 eV. The rise, the kinetic energy and the pull are along the normal, for the centre of mass of the kicked atoms with any ligands that hung on them, less any that have broken away. Their moment is that within the PAW spheres, which hold only part of it.", "columns": ["fs", "rise_Å", "kinetic_energy_eV", "the_cell's_potential_energy_eV", "pull_back_eV_per_Å", "moment_μB"], "rows": [[6.11, 0.54, 7.07, 0.91, 2.55, 0.0], [12.77, 1.07, 5.69, 2.23, 2.45, 0.0], [18.91, 1.52, 4.71, 3.14, 1.97, 0.0], [27.07, 2.05, 3.82, 3.99, 1.38, 0.0], [35.97, 2.58, 3.19, 4.58, 1.0, 0.0], [44.97, 3.08, 2.78, 4.92, 0.68, 0.0]], "hardest_pull_eV_per_Å": 2.65, "at_a_rise_of_Å": 0.72, "as_F_comes_clear": {"angle_from_the_normal_deg": 2, "kinetic_energy_of_its_sideways_motion_eV": 0.0, "kinetic_energy_of_the_slab_eV": 0.35, "largest_move_of_an_atom_of_the_slab_Å": 0.39}}, "least_energy_of_a_particle_that_could_give_the_kick": {"about": "By the kinematics of one elastic head-on collision, from the r²SCAN threshold. They hold only for one direct hit from behind the atom, as by an electron that has crossed a thin foil, and aren't thresholds for a plasma's ions.", "an_ion_eV": {"He": 13.6, "Ne": 7.8, "Ar": 8.92, "Kr": 12.9, "Xe": 17.6}, "an_electron_keV": 63.5}, "tests_of_the_method": {"The frozen removal energy in r²SCAN on a shifted 2×2 mesh": {"eV": 7.04, "difference_eV": 0.01, "difference_%": 0.1}}, "structure": {"about": "In Å, with atoms counted from 0.", "cell": [[11.87, 0.0, 0.0], [-4.945, 11.033, 0.0], [0.0, 0.0, 25.2]], "symbols": ["H", "H", "H", "O", "O", "O", "H", "H", "H", "O", "O", "O", "O", "O", "O", "O", "O", "O", "Hf", "Hf", "Hf", "O", "O", "O", "Hf", "Hf", "Hf", "Hf", "Hf", "Hf", "O", "O", "O", "Hf", "Hf", "Hf", "O", "O", "O", "O", "O", "O", "O", "O", "O", "O", "O", "O", "O", "O", "O", "O", "O", "O", "Hf", "Hf", "Hf", "Hf", "Hf", "Hf", "O", "O", "O", "Hf", "Hf", "Hf", "O", "O", "O", "Hf", "Hf", "Hf", "O", "O", "O", "O", "O", "O", "O", "O", "O", "O", "O", "O", "O", "O", "O", "O", "O", "O", "Hf", "Hf", "Hf", "O", "O", "O", "Hf", "Hf", "Hf", "Hf", "Hf", "Hf", "O", "O", "O", "Hf", "Hf", "Hf", "O", "O", "O", "O", "O", "O", "O", "O", "F", "F", "F", "F", "H", "H"], "positions": [[0.148, 4.439, 2.0], [6.411, 8.122, 2.001], [5.751, 0.775, 2.004], [0.933, 4.409, 2.553], [7.196, 8.091, 2.554], [6.536, 0.742, 2.556], [1.708, 5.995, 2.787], [-3.897, 9.674, 2.787], [7.313, 2.317, 2.789], [2.221, 6.74, 3.193], [-3.384, 10.418, 3.194], [7.827, 3.063, 3.194], [-0.62, 7.793, 3.717], [10.59, 0.437, 3.717], [4.985, 4.115, 3.717], [4.84, 7.878, 3.891], [4.18, 0.523, 3.891], [-1.425, 4.201, 3.891], [9.5, 2.307, 4.263], [-1.71, 9.662, 4.263], [3.895, 5.984, 4.263], [2.403, 9.348, 4.307], [8.008, 5.67, 4.308], [1.743, 1.992, 4.309], [-1.849, 6.241, 4.467], [4.416, 9.918, 4.467], [3.756, 2.563, 4.468], [0.655, 3.841, 4.484], [6.92, 7.519, 4.484], [6.26, 0.164, 4.485], [-2.957, 8.05, 4.527], [8.253, 0.694, 4.528], [2.648, 4.372, 4.528], [1.168, 7.764, 4.787], [0.508, 0.409, 4.787], [6.774, 4.087, 4.787], [0.213, 5.793, 5.187], [6.478, 9.47, 5.187], [5.817, 2.116, 5.188], [-0.556, 2.245, 5.378], [5.71, 5.923, 5.378], [0.104, 9.6, 5.378], [2.897, 6.879, 5.728], [-2.708, 10.556, 5.728], [8.502, 3.201, 5.728], [-1.892, 6.47, 6.438], [4.371, 10.136, 6.429], [3.712, 2.773, 6.419], [6.619, 0.146, 6.789], [7.283, 7.517, 6.828], [1.009, 3.858, 6.78], [0.866, 7.659, 6.944], [6.469, 3.99, 6.942], [0.189, 0.291, 6.934], [-0.13, 5.662, 7.27], [5.504, 1.974, 7.284], [6.156, 9.341, 7.289], [5.985, 5.97, 7.611], [-0.274, 2.291, 7.532], [0.377, 9.644, 7.572], [4.224, 0.409, 7.543], [4.885, 7.768, 7.554], [-1.394, 4.089, 7.534], [-2.688, 10.859, 7.73], [2.935, 7.214, 7.741], [8.51, 3.494, 7.748], [9.644, 1.675, 7.736], [-1.588, 9.023, 7.712], [4.009, 5.374, 7.717], [-2.848, 7.463, 8.014], [8.358, 0.117, 7.979], [2.771, 3.78, 7.933], [8.039, 5.466, 8.346], [2.412, 9.167, 8.348], [1.754, 1.797, 8.281], [1.632, 5.659, 8.519], [7.232, 1.962, 8.482], [-3.97, 9.32, 8.549], [-1.06, 6.582, 8.879], [5.159, 10.247, 8.847], [4.536, 2.978, 8.814], [5.991, 6.267, 9.632], [0.366, 9.947, 9.598], [-0.211, 2.734, 9.538], [-2.327, 10.931, 9.824], [8.809, 3.519, 9.908], [3.254, 7.257, 9.912], [-3.209, 7.347, 10.091], [3.074, 11.072, 10.056], [2.39, 3.645, 9.992], [2.114, 9.077, 10.488], [7.734, 5.368, 10.462], [1.508, 1.698, 10.441], [0.14, 5.068, 11.091], [6.383, 8.835, 11.161], [5.578, 1.379, 10.78], [-3.563, 9.377, 10.719], [7.563, 1.94, 10.794], [2.031, 5.638, 10.569], [-1.08, 6.863, 10.829], [5.161, 10.619, 10.784], [4.483, 3.224, 10.772], [0.95, 7.439, 10.943], [6.494, 3.774, 10.953], [0.204, 0.151, 10.606], [-1.25, 3.465, 11.033], [-0.676, 10.836, 11.114], [4.977, 7.243, 11.273], [-1.515, 8.811, 11.256], [3.884, 5.182, 11.344], [9.697, 1.585, 11.355], [-2.315, 5.311, 11.504], [3.913, 9.12, 11.458], [3.266, 1.729, 11.51], [1.048, 10.05, 12.111], [0.386, 2.55, 12.081], [4.547, 7.116, 13.127], [7.398, 1.477, 12.688], [6.793, 6.3, 12.02], [-2.889, 10.514, 12.315], [0.271, 1.927, 12.81], [1.565, 10.713, 12.608]], "held_atoms": [0, 1, 2, 3, 4, 5, 6, 7, 8, 9, 10, 11, 12, 13, 14, 15, 16, 17, 18, 19, 20, 21, 22, 23, 24, 25, 26, 27, 28, 29, 30, 31, 32, 33, 34, 35, 36, 37, 38, 39, 40, 41, 42, 43, 44], "kicked_atoms": [119], "direction_of_the_kick": [0, 0, 1], "moves_of_over_0.2_Å_by_the_end_of_the_trial_at_7.957_eV": {"O 104": [0.06, -0.04, 0.21], "O 108": [-0.17, 0.17, 0.18], "F 119": [-0.01, -0.1, 3.08], "H 120": [0.21, 0.3, 0.15], "H 121": [-0.01, -0.19, 0.15]}}, "notes_on_the_results": {"doubts": ["At 7.957 eV, F came clear with no moment, though it has an odd number of electrons when neutral. So it's probably an ion there, and the binding that remains, 2.52 eV (32% of the kick), includes the cost of making it neutral. As an ion, it may leave after a weaker kick."]}, "run_times": ["r²SCAN relaxation in VASP (122 atoms): 883 s on 32 vCPUs (AMD EPYC).", "single point in VASP (r²SCAN), 8 runs (121 to 122 atoms): 145 to 1,202 s each on 32 vCPUs (AMD EPYC, Intel Xeon).", "single points of a free atom or molecule in VASP, in several spin states (r²SCAN) (1 atoms): 45 s on 16 vCPUs (AMD EPYC).", "a leg of a r²SCAN trajectory in VASP, 6 runs (122 atoms): 333 to 4,565 s each on 32 vCPUs (AMD EPYC, Intel Xeon).", "single points in VASP (r²SCAN, r²SCAN+rVV10, PBEsol, RPBE), 2 runs (121 to 122 atoms): 297 to 461 s each on 32 vCPUs (AMD EPYC, Intel Xeon).", "single points of a free atom or molecule in VASP, in several spin states (r²SCAN, r²SCAN+rVV10, PBEsol, RPBE) (1 atoms): 59 s on 16 vCPUs (AMD EPYC).", "r²SCAN single point in VASP, with Bader's charges by critic2 (122 atoms): 197 s on 32 vCPUs (Intel Xeon).", "single points in VASP (r²SCAN, HSE06), 2 runs (121 to 122 atoms): 868 to 1,948 s each on 32 vCPUs (AMD EPYC, Intel Xeon).", "single points of a free atom or molecule in VASP, in several spin states (r²SCAN, HSE06) (1 atoms): 47 s on 16 vCPUs (AMD EPYC)."]}